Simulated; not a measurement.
{"property": "capture of carriers at a defect's level", "host": "4H-SiC", "formula": "SiC", "space_group": "P6_3mc", "defect": "As on a site of Si next to an interstitial O", "symbol": "As_Si–O_i", "level": "(+1/0)", "lies_on": "the quasi-cubic site of Si", "series": ["Capture at the levels of As_Si–O_i in 4H-SiC", "Capture at the (+1/0) level of As_Si in 4H-SiC, alone and with a neighbouring defect", "Capture at the (+1/0) level of O_i in 4H-SiC, alone and with a neighbouring defect"], "method": "Every value is calculated by DFT, and not measured, in our plane-wave PAW DFT code. Each is under its method's name: the screened hybrid HSE06; DD-r²SCAN, which is r²SCAN with a share of 1/ε∞ = 0.151 of unscreened exact exchange; the middle-range hybrid HISS; or plain r²SCAN, whose gap is too narrow. The cell has 160 sites, on r²SCAN's lattice, with a shifted 2×2×2 k-mesh and smooth cutoffs centred on 510 eV (HSE06 and HISS) and 540 eV (DD-r²SCAN and r²SCAN). Each charge's start came from a search of many sites, shapes and spins in r²SCAN and HSE06, on an earlier build. HSE06 relaxed those starts. To find two states that a downhill path joins, one charge's structure is then given the other charge and relaxed. Each method relaxed both states at those spins, and followed each along the line through the minima, with closed shells kept unpolarised. Lower electronic states were searched for at both minima's structures, and not at the other points. The points take a looser SCF tolerance than the default, which moved a test's energy by under 0.2 meV. Where the carrier leaves its orbital on the defect, the difference of the two curves is extended as a straight line. Levels have Kumagai and Oba's correction (Phys. Rev. B 89, 195205), and count from that method's own band edges. The ions beyond the cell are added, as a second vibration that a point charge displaces, to the relaxation energies, Huang–Rhys factors, light, barriers and cross-sections. Cross-sections follow Alkauskas, Yan and Van de Walle (Phys. Rev. B 90, 075202), on each method's anharmonic curves. All take HSE06's electron–phonon coupling with the bands within 26 meV of the edge, uncorrected for the cell's charge, and a point charge's Sommerfeld factor at HSE06's harmonic mean mass. That analysis is by our own code. There is no spin–orbit coupling, dispersion term, vibrational entropy or narrowing of the gap by vibrations.", "lab_check": {"result": "This kind missed most of the marks that were set before it was compared with measurements. Only its levels passed. The figures are HSE06's, mostly for Si, Ge and GaN, and no gate oxide or silicon nitride was checked.", "levels": "Passed in HSE06 and DD-r²SCAN, and missed in the other two. 55 of 57 were found, and missed by 0.13 eV on average (10% of the gap), and by up to 0.67. DD-r²SCAN's missed by 0.13, HISS's by 0.18 and r²SCAN's by 0.28. Differences within a host missed by 0.14 eV, which is 90% of their mean size, though those over 0.2 eV had the right sign in 93% of pairs. The only three in oxides (Ga₂O₃ and ZnO) were all about 0.4 eV too shallow (34 to 71% of their depth). HSE06's gaps of GaN and AlN are 8% too narrow, and the other hybrids' 5 to 16% too wide. Oxides' gaps may be further off.", "relaxation_energies": "Missed. 20 were too large by 0.17 eV on average (53% of the measured mean), as an offset and not a factor, and the other hybrids' were larger still. In GaN about 0.07 eV of that comes from how the measured ones are defined. Changes within a host were good to 28%, and those over 0.1 eV had the right sign in 96% of pairs. Ten phonon energies were 37% too low, largely as they leave out the ions beyond the cell.", "light": "Missed. All 16 energies were too low, by 0.45 eV on average (17%; DD-r²SCAN's missed by 12% and HISS's by 11%) and by up to 1.3 in ZnO, though changes over 0.2 eV within a host all had the right sign. Ten widths in GaN were within 11% on average, but their order was unreliable.", "cross_sections": "Missed badly. 30 of 44 got a value. The 16 that release under three times their relaxation energy were off by a median factor of 10, and by up to 10⁵. The other 14 were off by a median factor of about 6,000, and by up to 10¹⁰ or more, nearly all too low, as were all 7 at attractive centres.", "barriers": "Missed. The cross-sections' own had a value for only 11, which missed by 0.02 eV on average, or as much as their size. Of the 16 classical barriers on the curves, 8 were under 0.1 eV, and the rest were 0.12 to 2.3 eV. So a high barrier or a small cross-section here doesn't show that the real capture is slow."}, "known_error": "A random sample, of 69 levels of 25 defects, was repeated in HSE06 in a cell about twice as large, at one k-point. In gaps over 2 eV the levels moved by 0.3% of the gap on average, the relaxation energies by 1.5% of their mean and the barriers by 5% of theirs. In narrower gaps those were 1.3%, 7% and 27%, the last mostly in a few cases. Cross-sections typically moved under twofold, but at worst by over 10⁵ (in Ge). By the later, fuller set of those repeats, about one in nine distances between the minima, and one in seven Huang–Rhys factors, moved by 10% or more. Searching 26 crossings in all coordinates changed their barriers by about 20% of their mean, and lowered 5 by over 0.1 eV. In a small cell, VASP's HSE06 repeated 172 sums of the two relaxation energies to 0.3% of their mean in the wider gaps, and to 0.5% in the narrower. In one more it ended in another electronic state, and was 55% higher. A barrier that rests on an extended curve is rough. Searching 61 defects again, with three times the random moves, found a lower state at 7 of their 183 stable charges (4%).", "definitions": "Q is the mass-weighted distance along the straight line from the higher charge's minimum (x = 0) to the lower's (x = 1). A charge's relaxation energy is its energy at the other's structure above its own minimum. Its phonon energy is from the cell's curvature along Q about that minimum, and its Huang–Rhys factor counts the phonons in its relaxation. A barrier on the curves is the least classical energy at which the two states meet, with the carrier at its band's edge. Tunnelling or a crossing off the line can make a real activation energy far lower, and a repulsive centre's field adds to it. Marcus's is (released − λ)²/4λ, for the mean relaxation energy λ, where the two are within twofold. A capture is inverted if it releases more than the final charge's relaxation energy. Light's energies are vertical ones, between the level and that band's edge. They're given where they lie in the gap and both charges keep the carrier on the defect, and don't show that it glows. A width is at half height, for a Gaussian. It takes one vibration along the line for all those in the cell, and so is narrower than they would give wherever soft and stiff ones both take part. A cross-section is for direct capture by many phonons alone, into one final structure, and is the coefficient over √(3kT/m), with the density-of-states mass. It leaves out capture through excited or hydrogen-like states, other vibrations, Auger capture and light, so a real one can be far larger. The carrier is taken to be in its band, though many oxides trap holes by themselves. A host's atom between the sites, with an empty site beside it, has sometimes just swung aside by about 1 Å, with its bonds whole. A small v is a vacancy.", "notes_with_values_in_HSE06_unless_they_name_another_method": ["Some of these results are doubtful; see the notes after them."], "band_gap_eV": {"HSE06": 3.14, "DD-r²SCAN": 3.5, "HISS": 3.68, "r²SCAN": 2.61}, "level_above_valence_band_eV": {"HSE06": 3.01, "DD-r²SCAN": 3.14, "HISS": 3.49, "r²SCAN": 2.5}, "distance_between_the_minima_u½Å": {"HSE06": 0.77, "DD-r²SCAN": 0.91, "HISS": 0.88, "r²SCAN": 0.81}, "longest_move_of_an_atom_Å": {"HSE06": 0.08, "DD-r²SCAN": 0.09, "HISS": 0.09, "r²SCAN": 0.09}, "part_of_each_relaxation_energy_from_ions_beyond_the_cell_eV": 0.09, "states": [{"charge": 1, "net_spin_μB": 0, "structure_in_HSE06": "One As lies on a 4-fold site of Si, with 4 C at 1.89 to 1.92 Å. One O lies 0.97 Å from a 4-fold site of C, with 1 C at 1.37 Å and 2 Si at 1.60 to 2.06 Å. Those two atoms are 2.65 Å apart. Of the host's other atoms, these have drawn apart: Si–C from 1.90 to 2.78 Å.", "relaxation_energy_eV": {"HSE06": 0.37, "DD-r²SCAN": 0.5, "HISS": 0.5, "r²SCAN": 0.4}, "phonon_energy_meV": {"HSE06": 64, "DD-r²SCAN": 65, "HISS": 66, "r²SCAN": 63}, "Huang_Rhys_factor": {"HSE06": 5.2, "DD-r²SCAN": 7.1, "HISS": 6.9, "r²SCAN": 5.6}}, {"charge": 0, "net_spin_μB": 1, "structure_in_HSE06": "One As lies on a 4-fold site of Si, with 4 C at 1.89 to 1.92 Å. One O lies between the sites, with 1 C at 1.37 Å and 2 Si at 1.64 to 2.05 Å. Those two atoms are 2.67 Å apart. Of the host's other atoms, these have drawn apart: Si–C from 1.90 to 2.82 Å.", "relaxation_is_a_rough_one_from_an_extended_curve_in": "HSE06, DD-r²SCAN, HISS and r²SCAN", "relaxation_energy_eV": {"HSE06": 0.24, "DD-r²SCAN": 0.34, "HISS": 0.31, "r²SCAN": 0.29}, "phonon_energy_meV": {"HSE06": 48, "DD-r²SCAN": 53, "HISS": 53, "r²SCAN": 49}, "Huang_Rhys_factor": {"HSE06": 3.8, "DD-r²SCAN": 5.4, "HISS": 4.9, "r²SCAN": 4.8}}], "electron_capture": {"reaction": "As_Si–O_i(+1) + e⁻ → As_Si–O_i(0)", "centre": "attractive", "energy_released_eV": {"HSE06": 0.13, "DD-r²SCAN": 0.37, "HISS": 0.2, "r²SCAN": 0.11}, "barrier_rests_on_an_extended_curve_in": "HSE06, DD-r²SCAN, HISS and r²SCAN", "barrier_on_the_curves_eV": {"HSE06": 0.02, "DD-r²SCAN": 0.0, "HISS": 0.01, "r²SCAN": 0.03}, "Marcus's_barrier_eV": {"HSE06": 0.03, "DD-r²SCAN": 0.0, "HISS": 0.03, "r²SCAN": 0.04}, "absorbed_light_that_frees_the_carrier_eV": {"HSE06": 0.5, "DD-r²SCAN": 0.87, "HISS": 0.69, "r²SCAN": 0.51}, "doubts_on_the_cross_section": "A value over 1.2e-13 cm² passes what s-wave scattering allows at 300 K, so it only shows that the capture is very fast.", "direct_multiphonon_cross_section_at_300_K_cm²": {"HSE06": 1.5e-13, "DD-r²SCAN": 2.8e-13, "HISS": 1.9e-13, "r²SCAN": 7.6e-14}, "its_range_among_the_hybrids_in_decades": 0.3, "in_HSE06": {"coupling_eV_per_u½Å": 0.13, "coupling_taken_at": "As_Si–O_i(0)", "Sommerfeld_factor_at_300_K": 9.5, "coefficient_at_300_K_cm³_per_s": 2.9e-06, "cross_section_cm²": {"150 K": 3.1e-13, "450 K": 9.1e-14}, "its_activation_energy_near_300_K_eV": -0.03}}, "hole_capture": {"reaction": "As_Si–O_i(0) + h⁺ → As_Si–O_i(+1)", "centre": "neutral", "energy_released_eV": {"HSE06": 3.01, "DD-r²SCAN": 3.14, "HISS": 3.49, "r²SCAN": 2.5}, "barrier_rests_on_an_extended_curve_in": "HSE06 and r²SCAN", "barrier_on_the_curves_eV": {"HSE06": "over 2.5", "DD-r²SCAN": "over 2.5", "HISS": "over 2.5"}, "Marcus's_barrier_eV": {"HSE06": "over 2.5", "DD-r²SCAN": "over 2.5", "HISS": "over 2.5", "r²SCAN": "over 2.5"}, "emitted_light_eV": {"HSE06": 2.64, "DD-r²SCAN": 2.64, "HISS": 2.99, "r²SCAN": 2.1}, "its_width_at_0_K_eV": {"HSE06": 0.43, "DD-r²SCAN": 0.48, "HISS": 0.49, "r²SCAN": 0.44}, "doubts_on_the_cross_section": "In HSE06 the capture releases over three times its relaxation energy, where one vibration gives far too little, and other routes usually take over.", "direct_multiphonon_cross_section_at_300_K_cm²": {"HSE06": "under 1e-24", "DD-r²SCAN": "under 1e-24", "HISS": "under 1e-24", "r²SCAN": "under 1e-24"}, "in_HSE06": {"coupling_eV_per_u½Å": 0.011, "coupling_taken_at": "As_Si–O_i(0)", "Sommerfeld_factor_at_300_K": 1.0}}, "agreement_between_methods": {"the_level_lies": {"in the gap's upper half": "HSE06, DD-r²SCAN, HISS and r²SCAN"}, "the_lower_barrier_on_the_curves_is": {"the electron's": "HSE06, DD-r²SCAN, HISS and r²SCAN"}, "the_electron's_capture_is": {"not inverted": "HSE06, HISS and r²SCAN", "inverted": "DD-r²SCAN"}, "the_hole's_capture_is": {"inverted": "HSE06, DD-r²SCAN, HISS and r²SCAN"}, "range_of_λ_among_the_hybrids_as_percent_of_its_mean": 30}, "atoms_in_HSE06": {"orbital_that_takes_the_carrier": "By Löwdin's projections at x = 0.5 and one k-point, which can make like atoms differ, it has 17% on Si1 (mostly p), and 24% on the half of the atoms that is furthest from the defect.", "bonds_and_near_distances_that_change_most_Å_from_+1_to_0": ["Si1–O1 1.597 → 1.636", "Si6–C7 1.861 → 1.893", "Si7–C8 1.859 → 1.890", "Si4–C5 1.894 → 1.869", "Si3–C5 1.892 → 1.867", "C6–Si5 1.892 → 1.867"], "columns": "atom | place at x = 0, in Å from the defect's middle | move to x = 1, in Å | moments at x = 0 and 1, in μB | Bader charges likewise", "nearest_atoms": ["O1 | 1.03 -0.31 -0.78 | 0.01 0.00 -0.04 | 0.00 0.01 | -1.51 -1.49", "As1 | -1.03 0.31 0.78 | 0.00 0.00 -0.02 | 0.00 0.01 | 1.49 1.48", "C1 | 0.58 -0.63 0.48 | 0.00 0.00 -0.04 | 0.00 0.01 | -1.07 -1.08", "Si1 | 0.62 -0.57 -2.30 | 0.01 0.00 -0.08 | 0.00 0.16 | 2.98 2.75", "C2 | -0.98 0.30 2.67 | 0.00 0.00 -0.01 | 0.00 0.00 | -2.38 -2.39", "C3 | -2.53 -0.61 0.02 | -0.01 0.00 0.00 | 0.00 0.00 | -2.36 -2.37", "C4 | -0.95 2.08 0.02 | 0.00 0.01 0.00 | 0.00 0.01 | -2.34 -2.35", "Si2 | 2.17 0.32 0.81 | -0.01 -0.01 -0.03 | 0.00 0.00 | 2.90 2.90", "C5 | 2.20 0.34 -2.69 | 0.04 0.02 0.02 | 0.00 0.03 | -2.84 -2.88", "C6 | 0.57 -2.39 -2.57 | 0.00 -0.03 0.03 | 0.00 0.03 | -2.88 -2.93", "Si3 | 2.13 2.05 -1.88 | 0.01 0.00 0.00 | 0.00 0.02 | 2.84 2.84", "Si4 | 3.65 -0.57 -1.88 | 0.00 0.01 0.00 | 0.00 0.02 | 2.84 2.84", "Si5 | 2.11 -3.25 -1.87 | -0.01 0.00 0.01 | 0.00 0.02 | 2.85 2.86", "Si6 | -0.98 0.31 -4.46 | 0.03 -0.02 0.04 | 0.00 0.06 | 2.87 2.85", "Si7 | 0.58 -2.40 -4.46 | 0.00 0.04 0.03 | 0.00 0.06 | 2.87 2.85", "C7 | -2.51 1.19 -5.04 | 0.01 -0.01 0.01 | 0.00 0.01 | -2.86 -2.86", "C8 | 0.59 -4.17 -5.03 | 0.00 0.01 0.01 | 0.00 0.01 | -2.86 -2.86"]}, "curves_in_HSE06": {"columns": "x | Q in u½Å | the cell's energy in eV above its own minimum, of As_Si–O_i(+1) | of As_Si–O_i(0). Brackets mark a point that the curve leaves out, as one charge's electrons are changing their state there or before it, and a dash one that wasn't obtained.", "points": ["-3.00 | -2.30 | 2.601 | –", "-2.20 | -1.69 | 1.401 | –", "-1.45 | -1.11 | 0.601 | (0.772)", "-0.70 | -0.54 | 0.141 | (0.310)", "0.00 | 0.00 | 0.000 | (0.115)", "0.25 | 0.19 | 0.018 | 0.081", "0.50 | 0.38 | 0.071 | 0.038", "0.75 | 0.57 | 0.160 | 0.010", "1.00 | 0.77 | 0.283 | 0.000", "1.95 | 1.50 | 1.070 | 0.172", "2.74 | 2.10 | 2.088 | 0.630", "3.52 | 2.70 | 3.413 | 1.415", "4.33 | 3.32 | (5.105) | 2.609"]}, "host_crystal": {"primitive_cell_Å": ["3.0779 0.0000 0.0000", "-1.5390 2.6655 0.0000", "0.0000 0.0000 10.0772"], "supercell_matrix": [[0, 4, 0], [2, -1, -1], [-5, -2, 0]], "nearest_image_Å": 12.3, "means_over_directions_in_r²SCAN": {"optical_permittivity": 6.64, "static_permittivity": 10.0, "mean_longitudinal_optical_phonon_meV": 121}, "masses_of_one_band_and_valley_in_HSE06": {"electron": {"density_of_states": 0.35, "harmonic_mean": 0.34}, "hole": {"density_of_states": 1.6, "harmonic_mean": 0.68}}}, "notes_on_the_results": {"notes_with_values_in_HSE06_unless_they_name_another_method": ["As_Si–O_i(0) is never the lowest charge (a negative U), by at least 0.84 eV: +1 and -1 are equal at 2.17 eV from the valence band's edge."]}, "run_times": ["HSE06 relaxation and search for lower electronic states in our DFT code, 3 runs (161 atoms): 26 to 36 s each on one H100.", "HSE06 in our DFT code: both charges' relaxations, the points of both curves, and the searches for lower electronic states (161 atoms): 204 s on one H100.", "HSE06 relaxation of the perfect supercell, and band edges in the primitive cell, in our DFT code (160 atoms): 17 s on one H200.", "HSE06 electron–phonon couplings with the band edges in our DFT code (161 atoms): 101 s on one H100.", "DD-r²SCAN in our DFT code: both charges' relaxations, the points of both curves, and the searches for lower electronic states (161 atoms): 260 s on one H100.", "DD-r²SCAN relaxation of the perfect supercell, and band edges in the primitive cell, in our DFT code (160 atoms): 22 s on one H200.", "HISS in our DFT code: both charges' relaxations, the points of both curves, and the searches for lower electronic states (161 atoms): 248 s on one H100.", "HISS relaxation of the perfect supercell, and band edges in the primitive cell, in our DFT code (160 atoms): 24 s on one H200.", "r²SCAN in our DFT code: both charges' relaxations, the points of both curves, and the searches for lower electronic states (161 atoms): 1,591 s on 32 vCPUs (AMD EPYC 9755).", "r²SCAN relaxation of the perfect supercell, and band edges in the primitive cell, in our DFT code (160 atoms): 27 s on 32 vCPUs (AMD EPYC)."]}